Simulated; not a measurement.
{"formula": "NdVO4", "space_group": "I4_1/amd", "property": "orbital make-up of the electronic states", "method": {"name": "r²SCAN, with Löwdin's projections of the states", "program": "our DFT code", "known_error": "In our tests on 61 crystals, our DFT code and VASP agreed within 0.05 eV on a centre and 1 point on a share nine times in ten, but another choice of orbitals often changes a share by 10 to 60% of itself, and typically moves a centre by 0.1 eV, or by 0.3 for an early metal's d and 0.7 for a metal's p."}, "notes": ["Our DFT code projects the states on free atoms' orbitals, made orthogonal by Löwdin's method, and our own script averages over energy, so counts and shares are approximate.", "A shell's centre is the mean energy of the middle 80% of its filled states, over all its element's atoms, and its marks are the means around their 10% and 90% points. Its count includes its share of the bonds, so a formally empty shell has one too.", "What a shell has below the lowest energy that is counted, as in the 2s bands of N, O and F, is left out, so its count can be short.", "Energies are from the valence-band top, and states are counted down to −12 eV. A shell may have gaps between its marks, so its centre is a mean and needn't be a level. Weight in a distant band can pull a mark far out, and the centre too.", "The shares of the highest filled and the lowest empty state are means over any states that are degenerate with them. Those within 0.3 eV can differ, since a flatter band nearby can outweigh that state.", "The rest of the states lies in shells that aren't named, such as most elements' outer s, or in no orbital, as between the atoms. Most metals' empty p shells aren't projected on, so their neighbours' counts and shares take in part of that weight.", "The d shell of Nd is wide enough to take in part of the neighbours' states, so its weight in the filled states can be too high.", "The remaining notes are on the crystal's structure and ground state.", "Nd is calculated as trivalent, with its 4f electrons held in the core, so their moment and levels are left out. Its PAW file is pslibrary's, regenerated with an added f projector that was set by agreement with VASP.", "The gap in r²SCAN is usually too narrow, but the 4f levels that are left out, above all Pr's and Tb's, can really lie inside a wide gap, and make the real one narrower still."], "values": {"filled_shells": {"Nd 5d": {"electrons_per_atom": 1.1, "centre_eV": -2.41, "lower_mark_eV": -3.5, "upper_mark_eV": -0.9}, "V 3d": {"electrons_per_atom": 2.9, "centre_eV": -2.85, "lower_mark_eV": -3.6, "upper_mark_eV": -1.9}, "O 2p": {"electrons_per_atom": 4.8, "centre_eV": -1.78, "lower_mark_eV": -3.4, "upper_mark_eV": -0.4}}, "shares_within_0.3_eV_of_the_valence_band_top_percent": {"O 2p": 98, "Nd 5d": 1, "the rest": 1}, "shares_within_0.3_eV_of_the_conduction_band_bottom_percent": {"V 3d": 66, "Nd 5d": 21, "O 2p": 11, "the rest": 1}, "shares_of_the_highest_filled_state_percent": {"O 2p": 99, "the rest": 1}, "shares_of_the_lowest_empty_state_percent": {"V 3d": 68, "Nd 5d": 25, "O 2p": 7, "the rest": 1}}, "structure": {"origin_choice": 2, "cell": {"a": 7.362, "c": 6.437}, "sites": [["Nd", "4a", 0, 0.75, 0.125], ["V", "4b", 0, 0.25, 0.375], ["O", "16h", 0, 0.0707, 0.2062]], "relaxed_in": "r²SCAN", "starting_structure": "a measured one from the Crystallography Open Database"}, "ground_state": {"method": "r²SCAN", "program": "our DFT code", "energy_above_hull_meV_per_atom": 0, "magnetic_order_without_4f_moments": "none"}, "notes_on_the_results": {"notes": ["The remaining notes are on the crystal's structure and ground state.", "An estimate puts this formula's other structure higher. It rests on a stored DFT result in our DFT code's r²SCAN+rVV10, shifted by a fit to the scale of our DFT code's r²SCAN. Only the shift depends on a structure that a learned potential relaxed."]}, "run_times": {"this_property": ["Our DFT code, r²SCAN single point with density of states (12 atoms, 5×5×5 k-mesh, 12×12×12 k-mesh for the density of states): 15 s on 16 vCPUs (AMD EPYC)."]}}